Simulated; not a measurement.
{"formula": "Mg4MnO5", "space_group": "C2/m", "property": "lattice thermal conductivity", "of": {"temperature_K": 300}, "method": {"name": "the phonons' Boltzmann equation with three-phonon, four-phonon and isotope scattering but none by spins, and wave-like tunnelling between branches, on forces from r²SCAN+U", "program": "The DFT code, phono3py 4.13 and FourPhonon 1.3, with our own scripts for the force constants", "known_error": "In our test of r²SCAN near 300 K on 44 crystals that are bonded in three dimensions, it lay typically 13% above single crystals' measured values and 50% above polycrystals', and one in ten was off by a factor of 2. None of those was a metal or a magnet, or held hydrogen."}, "notes": ["The conductivity is a mean over directions, for the perfect lattice as it is at 0 K, whether or not that survives to this temperature.", "The force constants were fitted to the forces in 70 randomly displaced supercells, with Born charges found by perturbation theory with PBEsol+U, on the crystal as relaxed in that, with a U of 3.9 eV on Mn.", "The strongest bonds set the cubic forces' share, which says little of a loosely held atom.", "The carriers' medians are weighted by the heat that each mode carries, and that of the free path needn't be the product of the other two. These medians follow whichever modes still carry the heat, so more scattering can raise them.", "Branches are counted from the lowest at each wavevector.", "The phonons' mesh has 1,050 wavevectors, and a listed mode's share of the heat is that of all its equivalent wavevectors together. The modes nearest Γ also stand for the longer waves that the mesh misses, so their shares, and those of the lowest frequencies, depend on the mesh.", "Tunnelling between branches is in the conductivity, and is left out of the shares of the heat and of the medians.", "The crystal is taken as perfectly ordered, and any mixing of its elements on one kind of site, as in a solid solution, would usually lower the conductivity, and greatly if their masses differ widely.", "An element's sites are numbered in the order in which the structure lists them.", "The heat capacity and the diffusivity too are the vibrations' alone.", "Wavevectors q are in the reciprocal axes of the conventional cell.", "The remaining notes are on the crystal's structure and ground state.", "In our tests on oxides of divalent Mn or Ni, the gap in r²SCAN with a U was mostly too narrow, by up to 1.8 eV.", "r²SCAN+U can choose the wrong magnetic order, or give one to a crystal that really has none."], "values": {"conductivity_W_per_m_K": 17, "conductivity_by_axis_W_per_m_K": {"a": 17, "b": 22, "c": 14}, "principal_conductivities_W_per_m_K": [12, 17, 22], "isotopically_pure_conductivity_W_per_m_K": 18, "conductivity_in_100_nm_grains_W_per_m_K": 10, "conductivity_by_axis_within_one_100_nm_grain_W_per_m_K": {"a": 9.5, "b": 13, "c": 8.1}, "frequency_below_which_heat_is_carried_in_100_nm_grains_cm-1": {"50%": 174, "90%": 401}, "percent_of_heat_by_the_lowest_three_branches_in_100_nm_grains": 51, "lattice_thermal_diffusivity_mm2_per_s": 5.1, "isochoric_heat_capacity_MJ_per_m3_K": 3.29, "heat_carriers": {"median_free_path_nm": 47, "median_speed_km_per_s": 5.2, "median_lifetime_ps": 8.4, "percent_of_heat_capacity_that_carries_half_the_heat": 0.6}, "frequency_below_which_heat_is_carried_cm-1": {"50%": 107, "90%": 333}, "percent_of_heat_by_frequency_cm-1": {"0 to 50": 14, "50 to 100": 34, "100 to 150": 18, "150 to 200": 6, "200 to 250": 5, "250 to 300": 8, "300 to 350": 6, "350 to 400": 3, "400 to 450": 3, "over 450": 3}, "percent_of_heat_by_branch": {"1": 14, "2": 39, "3": 18, "4": 3, "5": 3, "6": 2, "7 to 30": 22}, "modes_that_carry_the_most_heat": [{"branch": 2, "at": "q = (0, 1/15, 0)", "equivalent_wavevectors": 2, "frequency_cm-1": 43, "speed_km_per_s": 5.7, "lifetime_ps": 190, "percent_of_heat": 6.1}, {"branch": 2, "at": "q = (1/5, 0, −1/7)", "equivalent_wavevectors": 2, "frequency_cm-1": 44, "speed_km_per_s": 5.7, "lifetime_ps": 160, "percent_of_heat": 4.7}, {"branch": 2, "at": "q = (1/5, 1/15, −1/7)", "equivalent_wavevectors": 4, "frequency_cm-1": 61, "speed_km_per_s": 5.5, "lifetime_ps": 84, "percent_of_heat": 4.0}, {"branch": 1, "at": "q = (1/5, 1/15, −1/7)", "equivalent_wavevectors": 4, "frequency_cm-1": 60, "speed_km_per_s": 5.5, "lifetime_ps": 77, "percent_of_heat": 3.7}, {"branch": 3, "at": "q = (0, 1/15, 0)", "equivalent_wavevectors": 2, "frequency_cm-1": 66, "speed_km_per_s": 8.7, "lifetime_ps": 30, "percent_of_heat": 2.2}, {"branch": 3, "at": "q = (1/5, 0, −1/7)", "equivalent_wavevectors": 2, "frequency_cm-1": 69, "speed_km_per_s": 8.9, "lifetime_ps": 27, "percent_of_heat": 1.9}, {"branch": 3, "at": "q = (1/5, 0, 0)", "equivalent_wavevectors": 2, "frequency_cm-1": 69, "speed_km_per_s": 9.0, "lifetime_ps": 26, "percent_of_heat": 1.9}, {"branch": 2, "at": "q = (1/5, 1/15, 0)", "equivalent_wavevectors": 4, "frequency_cm-1": 60, "speed_km_per_s": 5.6, "lifetime_ps": 37, "percent_of_heat": 1.8}], "heat_capacity_weighted_anharmonic_linewidth_percent_of_frequency": 1.2, "cubic_forces_at_classical_thermal_displacements_percent_of_harmonic": 13, "four_phonon_percent_of_heat_carrying_phonons_scattering": 7, "tunnelling_percent_of_conductivity": 4}, "structure": {"cell": {"a": 10.002, "b": 3.003, "c": 7.392, "beta": 119.58}, "sites": [["Mg", "4i", 0.2003, 0, 0.7976], ["Mg", "4i", 0.401, 0, 0.5989], ["Mn", "2a", 0, 0, 0], ["O", "2c", 0, 0, 0.5], ["O", "4i", 0.2032, 0, 0.3067], ["O", "4i", 0.395, 0, 0.1066]], "relaxed_in": "r²SCAN+U (U = 1.7 eV on Mn)", "starting_structure": "a calculated one from the Alexandria database"}, "ground_state": {"method": "r²SCAN+U", "program": "dft", "energy_above_hull_meV_per_atom": 16, "magnetic_order": "antiferromagnetic"}, "notes_on_the_results": {"notes": ["The direction of the lowest principal value lies 16° from the normal to a and b.", "The forces are those of the antiferromagnetic state that was calculated, at 0 K. Its spins then have less symmetry than the crystal, so the fit averages the force constants over their domains, and misses the harmonic forces by 0.4%. Heat that the spins carry is left out, and so is their scattering of phonons. That scattering would lower the lattice's part, above all where the spins are disordered. In our test at 300 K, MnF₂, MnO and MnTe, and NiO and Fe₂O₃ with a U, came out at 0.7 to 1.4 times their measured conductivities, but Cr₂O₃ at 3.4 times.", "The conductivity would be 8% higher without four-phonon scattering, and 1% lower in the relaxation-time approximation.", "Our own correction for the longest sound waves, which phono3py's mesh samples poorly, gives 14% of the conductivity.", "The grains' walls are taken to scatter every phonon. The conductivity in grains includes 0.62 W/(m K) of tunnelling, which was calculated again with the walls' scattering added to the modes' widths. The values by axis within one grain include tunnelling.", "Tunnelling isn't calculated again for the mean values without four-phonon scattering and with one isotope of each element, but is held at 0.61 W/(m K).", "By the fitted force constants, the lowest optical mode at Γ is 175 cm⁻¹, moving the atoms mostly along b, with 72% of its kinetic energy on Mn, 17% on Mg (13% on Mg2) and 11% on O; and the lowest mode of the waves that double the cell, at q = (0, 0, 1/2), is 122 cm⁻¹, moving the atoms mostly along b, with 71% of its kinetic energy on Mn, 15% on O (12% on O3) and 14% on Mg (12% on Mg1). A mode can be low because its atoms are heavy, so these shares needn't show which atom is held most loosely.", "A separate calculation of its harmonic spectrum, by frozen waves, found no imaginary mode at its own wavevectors."]}, "run_times": {"this_property": ["Drawing of randomly displaced supercells: 3 s on 4 vCPUs (AMD EPYC).", "r²SCAN+U single point, 74 runs (spin-polarised): from 8 s (60 atoms, 4 k-points) to 31 s (100 atoms, 9 k-points) on 16 vCPUs (AMD EPYC), summing to 21 min.", "PBEsol+U single point (20 atoms, 60 k-points, spin-polarised): 12 s on 4 vCPUs (AMD EPYC).", "PBEsol+U single point (20 atoms, 210 k-points, spin-polarised): 15 s on 16 vCPUs (AMD EPYC).", "PBEsol+U relaxation (20 atoms, 60 k-points, spin-polarised, 5 steps): 7 s on 16 vCPUs (AMD EPYC).", "PBEsol+U single point with band energies, 2 runs (20 atoms, 210 k-points, spin-polarised): 13 s (bands at 14 k-points) and 25 s (bands at 149 k-points) on 16 vCPUs (AMD EPYC).", "PBEsol+U DFPT permittivity and Born charges with their ground state (20 atoms, 80 k-points, further k-points of its own for the field's response, spin-polarised): 35 s on 16 vCPUs (AMD EPYC).", "phono3py and FourPhonon, phonon Boltzmann transport with three-phonon scattering and randomly sampled four-phonon processes, after a fit of force constants to given forces (10 atoms, 1,050 three-phonon q-points): 6.4 min on 16 vCPUs (AMD EPYC).", "Together these used 7.7 vCPU-hours."]}}